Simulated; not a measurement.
{"formula": "ScMg2Cu", "space_group": "Cmcm", "property": "electric field gradients and quadrupole couplings", "method": {"name": "r²SCAN", "program": "dft", "known_error": "In our tests on 74 crystals, 83 quadrupole couplings of various elements lay typically 10% from the measured ones, and within 25% four times in five, though small ones can be far off."}, "notes": ["The gradients are for atoms at rest. Vzz is the tensor's principal value of largest size. A coupling is the size of eQVzz/h, for the isotope's tabulated quadrupole moment Q (Stone, IAEA, INDC(NDS)-0833, 2021)."], "caution": "Some of these results are doubtful; see the notes after them.", "structure": {"cell": {"a": 3.581, "b": 10.376, "c": 8.449}, "sites": [["Sc", "4c", 0, 0.062, 0.25], ["Mg", "8f", 0, 0.3588, 0.0517], ["Cu", "4c", 0, 0.757, 0.25]], "relaxed_in": "r²SCAN", "starting_structure": "a calculated one from the Alexandria database"}, "values": {"sites": {"Sc": {"Vzz_1e21_V_per_m2": 2.62, "asymmetry": 0.76, "isotope": "45Sc", "quadrupole_coupling_size_MHz": 13.9, "highest_NQR_line_MHz": 2.8}, "Mg": {"Vzz_1e21_V_per_m2": -0.86, "asymmetry": 0.29, "isotope": "25Mg", "quadrupole_coupling_size_MHz": 4.15, "highest_NQR_line_MHz": 1.22}, "Cu": {"Vzz_1e21_V_per_m2": 3.06, "asymmetry": 0.36, "Vzz_axis": "along a", "isotope": "63Cu", "quadrupole_coupling_size_MHz": 16.3, "highest_NQR_line_MHz": 8.3}}}, "ground_state": {"method": "r²SCAN", "program": "dft", "energy_above_hull_meV_per_atom": 36, "magnetic_order": "none"}, "notes_on_the_results": {"notes": ["By Löwdin's projections, Cu's d orbitals hold 9.79 electrons, and dxy + dx²−y² − (dxz + dyz)/2 − dz² is 0.00, with z along the axis of Vzz. These counts move charge from anions to cations, so they compare only between sites with like neighbours, and to about 0.03 electron. A positive imbalance makes Vzz more positive, but uneven p orbitals, which aren't counted, often outweigh it.", "At Sc and Mg, a coarser mesh of k-points may change the gradient by up to a quarter, or by 0.04 × 10²¹ V/m² where it is small.", "The remaining notes are on the crystal's structure and ground state.", "Another structure of this formula, one from Alexandria in space group I4/mmm, lies 19 meV per atom below the crystal."]}, "run_times": {"this_property": ["r²SCAN single point with electric field gradients, 2 runs (8 atoms): 17 s (2,592 k-points) and 17 s (1,176 k-points) on 16 vCPUs.", "r²SCAN single point (8 atoms, 576 k-points): 31 s on 4 vCPUs (Intel Xeon).", "Together these used 11 vCPU-minutes."]}}